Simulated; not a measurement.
{"material": "monolayer Sb₂Te₃ on Au(100)", "family": "contacts to monolayer semiconductors", "design": {"channel": "Sb2Te3", "contact": "Au", "face": "(100)"}, "system": "monolayer Sb₂Te₃ on Au(100)", "channel": "Sb₂Te₃", "contact": "Au", "contact_structure": "fcc", "contact_face": "(100)", "method": "One unstrained sheet on a slab of the contact, relaxed in r²SCAN+rVV10 by our DFT code, with 0.1 eV of Gaussian smearing, from a structure that the learned potential PET-MAD had chosen and relaxed. The free sheet's HSE06 band edges, with spin–orbit shifts from r²SCAN in VASP, are placed by the electrostatic potential at the sheet's innermost atoms. The values are the cells' weighted mean.", "check_against_measurements": {"summary": "Against published spectra of 18 monolayers on clean conductors (such as those of Bruix et al.), hole barriers were 0.20 eV off (root mean square, and 0.64 at worst), and the change from one channel to another 0.13 eV off, while three monolayer transistors' electron barriers (Xing et al. and Liu et al.) were 0.16 to 0.63 eV under the calculated ones. The change from one contact to another is much less sure: in those spectra it was 0.23 eV off, no better than predicting no change (0.20), and in devices, mostly of thicker flakes that were calculated as one sheet, it was 0.34 eV off against 0.42, a gain that rests on one laboratory's series, with only 5 of 14 large calculated changes measured at half their size or more. One more measured contact gave no result, as its relaxation didn't settle. A later comparison, with one spectrum each of MoSSe, WSSe, PtTe₂, phosphorene, arsenene and PbI₂ (such as that of Sakano et al.), was worse: their hole barriers were 0.38 eV off (0.73 for phosphorene), and a change of channel 0.41 eV, against 0.73 for predicting none. Beyond those, only the dichalcogenides of Mo and W, PtSe₂, InSe and GaSe were compared. The other properties, the metallic compounds and most of the other contacts weren't.", "properties": {"electron barrier": {"bar": "missed, with an error of 0.23 eV in a change of contact in spectra, against 0.20 for predicting no change, though it met the bar in devices and, over all the spectra, for a change of channel", "least_change_taken_as_resolved": "0.45 eV"}, "hole barrier": {"bar": "missed, with an error of 0.23 eV in a change of contact in spectra, against 0.20 for predicting no change, though it met the bar in devices and, over all the spectra, for a change of channel", "least_change_taken_as_resolved": "0.45 eV"}}, "failed": {"a barrier's change between two contacts, against spectra": "an error in a change of 0.23 eV, against a bar of 0.40 and 0.20 for predicting no change, though it beat that against devices"}}, "limits": "This is an ideal, clean and static contact to an undoped sheet, unlike a metal that is evaporated straight onto one. The free sheet's edges are moved rigidly, which leaves out the contact's screening of the gap and the mixing of their states. Barriers read from transistors can be far lower. Only pure Fe, Co and Ni have spin, and no charge density wave is looked for, though a contact's free top layer can relax into one. The sheet can shift one thin slab's work function by up to about 0.3 eV.", "caution": "Some of these results are doubtful; see the notes after them.", "definitions": "The electron barrier is the sheet's conduction edge less the Fermi level, and the hole barrier the Fermi level less its valence edge. The spacing is between the two facing planes of atoms. The work of separation parts the two without letting either relax.", "free_sheet": {"structure": "quintuple layer", "lattice_A": [4.263, 4.263], "ionisation_energy_eV": 5.16, "electron_affinity_eV": 4.426}, "values": {"electron_barrier_eV": -0.092, "hole_barrier_eV": 0.826, "work_function_of_slab_underside_eV": 5.174, "vacuum_level_change_on_adding_sheet_eV": -0.739, "rigid_work_of_separation_J_per_m2": 0.928, "spacing_between_outer_planes_A": 2.507}, "cells": [{"contact_thickness": "5 planes", "contact_strains": [0.0188, -0.0196], "area_A2": 125.93, "weight": 0.5, "values": {"electron_barrier_eV": -0.09, "hole_barrier_eV": 0.824, "work_function_of_slab_underside_eV": 5.169, "vacuum_level_change_on_adding_sheet_eV": -0.737, "rigid_work_of_separation_J_per_m2": 0.921, "spacing_between_outer_planes_A": 2.518}, "largest_force_eV_per_A": 0.01, "structure_from_learned_potential": {"cell_A": [[8.527, 0.0, 0.0], [0.0, 14.769, 0.0], [0.0, 0.0, 32.344]], "symbols": ["Sb", "Sb", "Te", "Te", "Te", "Sb", "Sb", "Te", "Te", "Te", "Sb", "Sb", "Te", "Te", "Te", "Sb", "Sb", "Te", "Te", "Te", "Sb", "Sb", "Te", "Te", "Te", "Sb", "Sb", "Te", "Te", "Te", "Sb", "Sb", "Te", "Te", "Te", "Sb", "Sb", "Te", "Te", "Te", "Au", "Au", "Au", "Au", "Au", "Au", "Au", "Au", "Au", "Au", "Au", "Au", "Au", "Au", "Au", "Au", "Au", "Au", "Au", "Au", "Au", "Au", "Au", "Au", "Au", "Au", "Au", "Au", "Au", "Au", "Au", "Au", "Au", "Au", "Au", "Au", "Au", "Au", "Au", "Au", "Au", "Au", "Au", "Au", "Au", "Au", "Au", "Au", "Au", "Au", "Au", "Au", "Au", "Au", "Au", "Au", "Au", "Au", "Au", "Au", "Au", "Au", "Au", "Au", "Au", "Au", "Au", "Au", "Au", "Au", "Au", "Au", "Au", "Au", "Au"], "positions_A": [[5.719, 9.607, 19.751], [5.715, 12.006, 23.613], [7.852, 10.81, 21.639], [5.716, 9.558, 25.278], [5.726, 12.059, 18.023], [9.989, 9.565, 19.61], [9.979, 12.065, 23.65], [12.114, 10.811, 21.643], [9.981, 9.562, 25.252], [9.979, 11.982, 17.812], [7.895, 13.294, 19.666], [7.844, 15.719, 23.645], [9.984, 14.562, 21.601], [7.846, 13.268, 25.342], [7.853, 15.693, 17.846], [5.72, 16.95, 19.719], [5.718, 19.378, 23.582], [7.843, 18.162, 21.571], [5.717, 16.953, 25.344], [5.722, 19.403, 17.79], [12.077, 13.284, 19.648], [12.116, 15.726, 23.651], [14.245, 14.501, 21.562], [12.116, 13.27, 25.34], [12.124, 15.678, 17.832], [9.993, 16.905, 19.547], [9.98, 19.428, 23.628], [12.125, 18.17, 21.572], [9.979, 16.944, 25.326], [9.987, 19.361, 17.581], [7.883, 20.581, 19.564], [7.844, 23.088, 23.539], [9.982, 21.846, 21.576], [7.852, 20.634, 25.29], [7.838, 23.137, 17.935], [12.084, 20.576, 19.541], [12.115, 23.093, 23.546], [14.248, 21.802, 21.543], [12.109, 20.631, 25.291], [12.135, 23.14, 17.916], [5.686, 11.8, 15.329], [5.684, 8.866, 15.344], [5.685, 6.006, 15.374], [5.682, 2.914, 15.358], [5.685, 0.009, 15.366], [2.873, 11.801, 15.36], [2.826, 8.882, 15.335], [2.857, 5.927, 15.334], [2.854, 2.956, 15.366], [2.827, -0.047, 15.343], [-0.023, 11.802, 15.362], [0.009, 8.884, 15.336], [-0.014, 5.921, 15.335], [-0.017, 2.956, 15.367], [0.012, -0.052, 15.344], [7.106, 13.292, 13.271], [7.106, 10.338, 13.271], [7.106, 7.384, 13.271], [7.106, 4.431, 13.271], [7.106, 1.477, 13.271], [4.263, 13.292, 13.271], [4.263, 10.338, 13.271], [4.263, 7.384, 13.271], [4.263, 4.431, 13.271], [4.263, 1.477, 13.271], [1.421, 13.292, 13.271], [1.421, 10.338, 13.271], [1.421, 7.384, 13.271], [1.421, 4.431, 13.271], [1.421, 1.477, 13.271], [0.0, 0.0, 11.174], [0.0, 11.815, 11.174], [0.0, 8.861, 11.174], [0.0, 5.907, 11.174], [0.0, 2.954, 11.174], [5.684, 0.0, 11.174], [5.684, 11.815, 11.174], [5.684, 8.861, 11.174], [5.684, 5.907, 11.174], [5.684, 2.954, 11.174], [2.842, 0.0, 11.174], [2.842, 11.815, 11.174], [2.842, 8.861, 11.174], [2.842, 5.907, 11.174], [2.842, 2.954, 11.174], [1.421, 1.477, 9.069], [1.421, 13.292, 9.069], [1.421, 10.338, 9.069], [1.421, 7.384, 9.069], [1.421, 4.431, 9.069], [7.106, 1.477, 9.069], [7.106, 13.292, 9.069], [7.106, 10.338, 9.069], [7.106, 7.384, 9.069], [7.106, 4.431, 9.069], [4.263, 1.477, 9.069], [4.263, 13.292, 9.069], [4.263, 10.338, 9.069], [4.263, 7.384, 9.069], [4.263, 4.431, 9.069], [2.842, 2.954, 7.0], [2.842, 0.0, 7.0], [2.842, 11.815, 7.0], [2.842, 8.861, 7.0], [2.842, 5.907, 7.0], [0.0, 2.954, 7.0], [0.0, 0.0, 7.0], [0.0, 11.815, 7.0], [0.0, 8.861, 7.0], [0.0, 5.907, 7.0], [5.684, 2.954, 7.0], [5.684, 0.0, 7.0], [5.684, 11.815, 7.0], [5.684, 8.861, 7.0], [5.684, 5.907, 7.0]]}, "structure_after_dft": {"cell_A": [[8.527, 0.0, 0.0], [0.0, 14.769, 0.0], [0.0, 0.0, 32.344]], "symbols": ["Sb", "Sb", "Te", "Te", "Te", "Sb", "Sb", "Te", "Te", "Te", "Sb", "Sb", "Te", "Te", "Te", "Sb", "Sb", "Te", "Te", "Te", "Sb", "Sb", "Te", "Te", "Te", "Sb", "Sb", "Te", "Te", "Te", "Sb", "Sb", "Te", "Te", "Te", "Sb", "Sb", "Te", "Te", "Te", "Au", "Au", "Au", "Au", "Au", "Au", "Au", "Au", "Au", "Au", "Au", "Au", "Au", "Au", "Au", "Au", "Au", "Au", "Au", "Au", "Au", "Au", "Au", "Au", "Au", "Au", "Au", "Au", "Au", "Au", "Au", "Au", "Au", "Au", "Au", "Au", "Au", "Au", "Au", "Au", "Au", "Au", "Au", "Au", "Au", "Au", "Au", "Au", "Au", "Au", "Au", "Au", "Au", "Au", "Au", "Au", "Au", "Au", "Au", "Au", "Au", "Au", "Au", "Au", "Au", "Au", "Au", "Au", "Au", "Au", "Au", "Au", "Au", "Au", "Au"], "positions_A": [[5.72, 9.602, 19.715], [5.721, 11.983, 23.583], [7.854, 10.8, 21.631], [5.72, 9.541, 25.262], [5.72, 12.042, 17.973], [9.988, 9.561, 19.556], [9.984, 12.032, 23.644], [12.114, 10.802, 21.634], [9.983, 9.554, 25.257], [9.978, 11.994, 17.773], [7.883, 13.308, 19.602], [7.85, 15.708, 23.6], [9.983, 14.536, 21.586], [7.852, 13.271, 25.304], [7.843, 15.695, 17.807], [5.718, 16.965, 19.694], [5.72, 19.378, 23.536], [7.845, 18.173, 21.55], [5.72, 16.941, 25.292], [5.719, 19.391, 17.75], [12.08, 13.301, 19.588], [12.116, 15.713, 23.607], [14.246, 14.479, 21.56], [12.116, 13.272, 25.304], [12.126, 15.686, 17.794], [9.987, 16.897, 19.5], [9.983, 19.435, 23.62], [12.122, 18.177, 21.552], [9.983, 16.936, 25.29], [9.983, 19.388, 17.579], [7.879, 20.581, 19.511], [7.848, 23.085, 23.521], [9.983, 21.845, 21.57], [7.856, 20.618, 25.268], [7.836, 23.137, 17.887], [12.087, 20.578, 19.496], [12.118, 23.089, 23.527], [14.247, 21.823, 21.559], [12.111, 20.618, 25.268], [12.137, 23.138, 17.872], [5.686, 11.808, 15.268], [5.683, 8.881, 15.294], [5.686, 6.005, 15.293], [5.684, 2.911, 15.308], [5.684, 0.002, 15.28], [2.873, 11.8, 15.299], [2.824, 8.881, 15.276], [2.857, 5.921, 15.281], [2.853, 2.953, 15.282], [2.825, -0.05, 15.285], [-0.024, 11.8, 15.302], [0.009, 8.883, 15.274], [-0.012, 5.916, 15.281], [-0.01, 2.954, 15.281], [0.013, -0.054, 15.285], [7.106, 13.292, 13.237], [7.106, 10.338, 13.237], [7.106, 7.384, 13.237], [7.106, 4.431, 13.237], [7.106, 1.477, 13.237], [4.263, 13.292, 13.237], [4.263, 10.338, 13.237], [4.263, 7.384, 13.237], [4.263, 4.431, 13.237], [4.263, 1.477, 13.237], [1.421, 13.292, 13.237], [1.421, 10.338, 13.237], [1.421, 7.384, 13.237], [1.421, 4.431, 13.237], [1.421, 1.477, 13.237], [0.0, 0.0, 11.183], [0.0, 11.815, 11.183], [0.0, 8.861, 11.183], [0.0, 5.907, 11.183], [0.0, 2.954, 11.183], [5.684, 0.0, 11.183], [5.684, 11.815, 11.183], [5.684, 8.861, 11.183], [5.684, 5.907, 11.183], [5.684, 2.954, 11.183], [2.842, 0.0, 11.183], [2.842, 11.815, 11.183], [2.842, 8.861, 11.183], [2.842, 5.907, 11.183], [2.842, 2.954, 11.183], [1.421, 1.477, 9.129], [1.421, 13.292, 9.129], [1.421, 10.338, 9.129], [1.421, 7.384, 9.129], [1.421, 4.431, 9.129], [7.106, 1.477, 9.129], [7.106, 13.292, 9.129], [7.106, 10.338, 9.129], [7.106, 7.384, 9.129], [7.106, 4.431, 9.129], [4.263, 1.477, 9.129], [4.263, 13.292, 9.129], [4.263, 10.338, 9.129], [4.263, 7.384, 9.129], [4.263, 4.431, 9.129], [2.842, 2.954, 7.103], [2.842, 0.0, 7.103], [2.842, 11.815, 7.103], [2.842, 8.861, 7.103], [2.842, 5.907, 7.103], [0.0, 2.954, 7.103], [0.0, 0.0, 7.103], [0.0, 11.815, 7.103], [0.0, 8.861, 7.103], [0.0, 5.907, 7.103], [5.684, 2.954, 7.103], [5.684, 0.0, 7.103], [5.684, 11.815, 7.103], [5.684, 8.861, 7.103], [5.684, 5.907, 7.103]]}}, {"contact_thickness": "6 planes", "contact_strains": [0.0188, -0.0196], "area_A2": 125.93, "weight": 0.5, "values": {"electron_barrier_eV": -0.093, "hole_barrier_eV": 0.827, "work_function_of_slab_underside_eV": 5.179, "vacuum_level_change_on_adding_sheet_eV": -0.741, "rigid_work_of_separation_J_per_m2": 0.936, "spacing_between_outer_planes_A": 2.496}, "largest_force_eV_per_A": 0.01, "structure_from_learned_potential": {"cell_A": [[8.527, 0.0, 0.0], [0.0, 14.769, 0.0], [0.0, 0.0, 34.453]], "symbols": ["Sb", "Sb", "Te", "Te", "Te", "Sb", "Sb", "Te", "Te", "Te", "Sb", "Sb", "Te", "Te", "Te", "Sb", "Sb", "Te", "Te", "Te", "Sb", "Sb", "Te", "Te", "Te", "Sb", "Sb", "Te", "Te", "Te", "Sb", "Sb", "Te", "Te", "Te", "Sb", "Sb", "Te", "Te", "Te", "Au", "Au", "Au", "Au", "Au", "Au", "Au", "Au", "Au", "Au", "Au", "Au", "Au", "Au", "Au", "Au", "Au", "Au", "Au", "Au", "Au", "Au", "Au", "Au", "Au", "Au", "Au", "Au", "Au", "Au", "Au", "Au", "Au", "Au", "Au", "Au", "Au", "Au", "Au", "Au", "Au", "Au", "Au", "Au", "Au", "Au", "Au", "Au", "Au", "Au", "Au", "Au", "Au", "Au", "Au", "Au", "Au", "Au", "Au", "Au", "Au", "Au", "Au", "Au", "Au", "Au", "Au", "Au", "Au", "Au", "Au", "Au", "Au", "Au", "Au", "Au", "Au", "Au", "Au", "Au", "Au", "Au", "Au", "Au", "Au", "Au", "Au", "Au", "Au", "Au"], "positions_A": [[5.718, 9.603, 21.857], [5.715, 12.003, 25.722], [7.851, 10.806, 23.747], [5.715, 9.556, 27.389], [5.725, 12.056, 20.13], [9.988, 9.563, 21.72], [9.978, 12.061, 25.759], [12.114, 10.807, 23.752], [9.98, 9.56, 27.365], [9.978, 11.981, 19.922], [7.893, 13.291, 21.776], [7.844, 15.717, 25.754], [9.983, 14.556, 23.711], [7.845, 13.266, 27.451], [7.852, 15.692, 19.957], [5.719, 16.948, 21.827], [5.717, 19.377, 25.692], [7.841, 18.161, 23.681], [5.716, 16.95, 27.453], [5.721, 19.401, 19.901], [12.077, 13.281, 21.758], [12.115, 15.723, 25.76], [14.244, 14.498, 23.672], [12.114, 13.267, 27.45], [12.122, 15.677, 19.943], [9.992, 16.903, 21.659], [9.979, 19.425, 25.738], [12.124, 18.168, 23.681], [9.978, 16.942, 27.436], [9.986, 19.361, 19.701], [7.881, 20.579, 21.676], [7.844, 23.086, 25.651], [9.981, 21.845, 23.685], [7.851, 20.631, 27.402], [7.838, 23.134, 20.042], [12.085, 20.575, 21.655], [12.114, 23.091, 25.658], [14.248, 21.802, 23.657], [12.108, 20.628, 27.402], [12.133, 23.137, 20.024], [5.685, 11.8, 17.435], [5.684, 8.864, 17.451], [5.684, 6.004, 17.482], [5.682, 2.913, 17.468], [5.684, 0.01, 17.473], [2.872, 11.802, 17.468], [2.826, 8.881, 17.442], [2.856, 5.925, 17.444], [2.854, 2.958, 17.476], [2.826, -0.046, 17.451], [-0.024, 11.803, 17.471], [0.009, 8.883, 17.443], [-0.014, 5.919, 17.445], [-0.017, 2.957, 17.476], [0.011, -0.05, 17.452], [7.106, 13.292, 15.38], [7.106, 10.338, 15.38], [7.106, 7.384, 15.38], [7.106, 4.431, 15.38], [7.106, 1.477, 15.38], [4.263, 13.292, 15.38], [4.263, 10.338, 15.38], [4.263, 7.384, 15.38], [4.263, 4.431, 15.38], [4.263, 1.477, 15.38], [1.421, 13.292, 15.38], [1.421, 10.338, 15.38], [1.421, 7.384, 15.38], [1.421, 4.431, 15.38], [1.421, 1.477, 15.38], [0.0, 0.0, 13.278], [0.0, 11.815, 13.278], [0.0, 8.861, 13.278], [0.0, 5.907, 13.278], [0.0, 2.954, 13.278], [5.684, 0.0, 13.278], [5.684, 11.815, 13.278], [5.684, 8.861, 13.278], [5.684, 5.907, 13.278], [5.684, 2.954, 13.278], [2.842, 0.0, 13.278], [2.842, 11.815, 13.278], [2.842, 8.861, 13.278], [2.842, 5.907, 13.278], [2.842, 2.954, 13.278], [1.421, 1.477, 11.174], [1.421, 13.292, 11.174], [1.421, 10.338, 11.174], [1.421, 7.384, 11.174], [1.421, 4.431, 11.174], [7.106, 1.477, 11.174], [7.106, 13.292, 11.174], [7.106, 10.338, 11.174], [7.106, 7.384, 11.174], [7.106, 4.431, 11.174], [4.263, 1.477, 11.174], [4.263, 13.292, 11.174], [4.263, 10.338, 11.174], [4.263, 7.384, 11.174], [4.263, 4.431, 11.174], [2.842, 2.954, 9.069], [2.842, 0.0, 9.069], [2.842, 11.815, 9.069], [2.842, 8.861, 9.069], [2.842, 5.907, 9.069], [0.0, 2.954, 9.069], [0.0, 0.0, 9.069], [0.0, 11.815, 9.069], [0.0, 8.861, 9.069], [0.0, 5.907, 9.069], [5.684, 2.954, 9.069], [5.684, 0.0, 9.069], [5.684, 11.815, 9.069], [5.684, 8.861, 9.069], [5.684, 5.907, 9.069], [4.263, 4.431, 7.0], [4.263, 1.477, 7.0], [4.263, 13.292, 7.0], [4.263, 10.338, 7.0], [4.263, 7.384, 7.0], [1.421, 4.431, 7.0], [1.421, 1.477, 7.0], [1.421, 13.292, 7.0], [1.421, 10.338, 7.0], [1.421, 7.384, 7.0], [7.106, 4.431, 7.0], [7.106, 1.477, 7.0], [7.106, 13.292, 7.0], [7.106, 10.338, 7.0], [7.106, 7.384, 7.0]]}, "structure_after_dft": {"cell_A": [[8.527, 0.0, 0.0], [0.0, 14.769, 0.0], [0.0, 0.0, 34.453]], "symbols": ["Sb", "Sb", "Te", "Te", "Te", "Sb", "Sb", "Te", "Te", "Te", "Sb", "Sb", "Te", "Te", "Te", "Sb", "Sb", "Te", "Te", "Te", "Sb", "Sb", "Te", "Te", "Te", "Sb", "Sb", "Te", "Te", "Te", "Sb", "Sb", "Te", "Te", "Te", "Sb", "Sb", "Te", "Te", "Te", "Au", "Au", "Au", "Au", "Au", "Au", "Au", "Au", "Au", "Au", "Au", "Au", "Au", "Au", "Au", "Au", "Au", "Au", "Au", "Au", "Au", "Au", "Au", "Au", "Au", "Au", "Au", "Au", "Au", "Au", "Au", "Au", "Au", "Au", "Au", "Au", "Au", "Au", "Au", "Au", "Au", "Au", "Au", "Au", "Au", "Au", "Au", "Au", "Au", "Au", "Au", "Au", "Au", "Au", "Au", "Au", "Au", "Au", "Au", "Au", "Au", "Au", "Au", "Au", "Au", "Au", "Au", "Au", "Au", "Au", "Au", "Au", "Au", "Au", "Au", "Au", "Au", "Au", "Au", "Au", "Au", "Au", "Au", "Au", "Au", "Au", "Au", "Au", "Au", "Au"], "positions_A": [[5.72, 9.603, 21.795], [5.72, 11.991, 25.655], [7.857, 10.802, 23.696], [5.72, 9.529, 27.327], [5.72, 12.048, 20.06], [9.987, 9.552, 21.639], [9.984, 12.039, 25.711], [12.111, 10.804, 23.698], [9.983, 9.558, 27.325], [9.977, 11.996, 19.864], [7.883, 13.313, 21.686], [7.849, 15.714, 25.68], [9.983, 14.54, 23.658], [7.849, 13.261, 27.379], [7.84, 15.701, 19.874], [5.718, 16.965, 21.777], [5.72, 19.382, 25.603], [7.845, 18.166, 23.625], [5.719, 16.941, 27.368], [5.718, 19.379, 19.816], [12.079, 13.306, 21.673], [12.115, 15.719, 25.686], [14.245, 14.483, 23.644], [12.118, 13.262, 27.379], [12.129, 15.691, 19.862], [9.987, 16.892, 21.566], [9.983, 19.436, 25.696], [12.121, 18.171, 23.626], [9.982, 16.942, 27.375], [9.982, 19.37, 19.631], [7.881, 20.57, 21.584], [7.849, 23.086, 25.588], [9.982, 21.833, 23.629], [7.856, 20.623, 27.339], [7.833, 23.126, 19.969], [12.084, 20.566, 21.567], [12.117, 23.091, 25.594], [14.247, 21.815, 23.622], [12.109, 20.624, 27.34], [12.139, 23.128, 19.954], [5.686, 11.8, 17.361], [5.683, 8.896, 17.394], [5.687, 6.031, 17.393], [5.685, 2.907, 17.401], [5.684, -0.016, 17.382], [2.872, 11.786, 17.396], [2.826, 8.892, 17.369], [2.857, 5.945, 17.376], [2.855, 2.951, 17.381], [2.825, -0.074, 17.378], [-0.024, 11.786, 17.401], [0.009, 8.892, 17.368], [-0.011, 5.938, 17.376], [-0.011, 2.953, 17.381], [0.013, -0.078, 17.378], [7.106, 13.292, 15.329], [7.106, 10.338, 15.329], [7.106, 7.384, 15.329], [7.106, 4.431, 15.329], [7.106, 1.477, 15.329], [4.263, 13.292, 15.329], [4.263, 10.338, 15.329], [4.263, 7.384, 15.329], [4.263, 4.431, 15.329], [4.263, 1.477, 15.329], [1.421, 13.292, 15.329], [1.421, 10.338, 15.329], [1.421, 7.384, 15.329], [1.421, 4.431, 15.329], [1.421, 1.477, 15.329], [0.0, 0.0, 13.276], [0.0, 11.815, 13.276], [0.0, 8.861, 13.276], [0.0, 5.907, 13.276], [0.0, 2.954, 13.276], [5.684, 0.0, 13.276], [5.684, 11.815, 13.276], [5.684, 8.861, 13.276], [5.684, 5.907, 13.276], [5.684, 2.954, 13.276], [2.842, 0.0, 13.276], [2.842, 11.815, 13.276], [2.842, 8.861, 13.276], [2.842, 5.907, 13.276], [2.842, 2.954, 13.276], [1.421, 1.477, 11.225], [1.421, 13.292, 11.225], [1.421, 10.338, 11.225], [1.421, 7.384, 11.225], [1.421, 4.431, 11.225], [7.106, 1.477, 11.225], [7.106, 13.292, 11.225], [7.106, 10.338, 11.225], [7.106, 7.384, 11.225], [7.106, 4.431, 11.225], [4.263, 1.477, 11.225], [4.263, 13.292, 11.225], [4.263, 10.338, 11.225], [4.263, 7.384, 11.225], [4.263, 4.431, 11.225], [2.842, 2.954, 9.174], [2.842, 0.0, 9.174], [2.842, 11.815, 9.174], [2.842, 8.861, 9.174], [2.842, 5.907, 9.174], [0.0, 2.954, 9.174], [0.0, 0.0, 9.174], [0.0, 11.815, 9.174], [0.0, 8.861, 9.174], [0.0, 5.907, 9.174], [5.684, 2.954, 9.174], [5.684, 0.0, 9.174], [5.684, 11.815, 9.174], [5.684, 8.861, 9.174], [5.684, 5.907, 9.174], [4.263, 4.431, 7.147], [4.263, 1.477, 7.147], [4.263, 13.292, 7.147], [4.263, 10.338, 7.147], [4.263, 7.384, 7.147], [1.421, 4.431, 7.147], [1.421, 1.477, 7.147], [1.421, 13.292, 7.147], [1.421, 10.338, 7.147], [1.421, 7.384, 7.147], [7.106, 4.431, 7.147], [7.106, 1.477, 7.147], [7.106, 13.292, 7.147], [7.106, 10.338, 7.147], [7.106, 7.384, 7.147]]}}], "notes_on_the_results": {"notes": ["some of the sheet's atoms lie about a bond's length from the contact's, so mixed states may lie in its gap"]}, "run_times": ["starting structure from the learned potential PET-MAD, 2 runs (115 to 130 atoms): 43 to 49 s each on 16 vCPUs (AMD EPYC).", "r²SCAN+rVV10 relaxation in our DFT code, 2 runs (115 to 130 atoms): 778 to 1,215 s each on 60 vCPUs (Intel Xeon).", "r²SCAN+rVV10 single point in our DFT code, 2 runs (115 to 130 atoms): 224 to 480 s each on 60 vCPUs (AMD EPYC, Intel Xeon).", "r²SCAN+rVV10 single points on the whole and its two parts in our DFT code, 2 runs (115 to 130 atoms): 239 to 254 s each on 60 vCPUs (AMD EPYC, Intel Xeon)."]}